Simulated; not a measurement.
{"formula": "PoO(OH)2", "space_group": "P2_12_12_1", "property": "Bader charges", "method": {"name": "r²SCAN+rVV10, with Bader's analysis of the density", "program": "our DFT code", "known_error": "In our tests on over 100 crystals, our DFT code's and VASP's mean charges of an element differed by 0.01 e in the median, and by about 0.3 e at most, in perchlorates, where our DFT code's match a calculation with all the electrons."}, "notes": ["A Bader charge is not an oxidation state: in a salt it's usually smaller, and in an alloy it also counts how the atoms share the space.", "Our own script averages the atoms' charges, and gives any maximum of the density on a bond between two like atoms of a non-metal or metalloid to those atoms.", "The values leave out spin–orbit coupling.", "The remaining notes are on the crystal's structure and ground state.", "Nearly all the compounds of Po from which the hull is built are copies of like elements' compounds, so a missing competing phase is likelier than usual.", "Without spin–orbit coupling, the gap in r²SCAN+rVV10 of a compound of Pb, Bi or Po can be far wider than the real one, as it is in PbTe and Bi₂Te₃.", "With spin–orbit coupling a gap in r²SCAN+rVV10 is usually too narrow, so it needn't be nearer the real one than the gap without."], "values": {"mean_charges_e": {"Po": 2.49, "O": -1.25, "H": 0.63}, "mean_basin_volumes_Å3": {"Po": 16.6, "O": 14.6, "H": 1.4}}, "structure": {"cell": {"a": 4.707, "b": 6.163, "c": 8.73}, "sites": [["Po", "4a", 0.1638, 0.0036, 0.0369], ["O", "4a", 0.0512, 0.6734, 0.8992], ["O", "4a", 0.1059, 0.99, 0.3315], ["O", "4a", 0.13, 0.7121, 0.5998], ["H", "4a", 0.0644, 0.6951, 0.7862], ["H", "4a", 0.0849, 0.4276, 0.144]], "relaxed_in": "r²SCAN+rVV10", "starting_structure": "a guess, made by putting other elements into another crystal's structure, with its cell estimated from like compounds, by learned potentials and a fit to DFT's volumes"}, "ground_state": {"method": "r²SCAN+rVV10", "program": "our DFT code", "energy_above_hull_meV_per_atom": 16, "magnetic_order": "none"}, "run_times": {"this_property": ["Our DFT code, r²SCAN+rVV10 single point with Bader charges (24 atoms, 160 k-points): 28 s on 16 vCPUs (Intel Xeon)."]}}